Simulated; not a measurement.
{"formula": "Cu2In2SeS3", "space_group": "C2", "property": "point defect", "of": {"defect": "N on S's site", "site": ["S", "2b", 0, 0.2086, 0.5]}, "method": {"name": "HSE06 supercell at one k-point, with the atoms held where r²SCAN left them after a search in PBEsol, and corrected for its size", "program": "VASP 6.6.1, with our DFT code for the band gap and the permittivities, and pydefect 0.10.1 for the correction", "known_error": "Only two deep acceptors' levels were checked, which were 0.06 and 0.13 eV deeper than measured."}, "notes": ["Only the nearest neighbours are listed, so longer bonds may be left out.", "The remaining notes are on the crystal's structure and ground state.", "r²SCAN puts Cu's and Ag's filled d levels too high, so such a compound's gap is typically 0.6 to 1.1 eV too narrow, and can close."], "caution": "Some of these results are doubtful; see the notes after them.", "values": {"host_band_gap_eV": 1.09, "stable_charges": [0, -1], "transition_levels": [{"charges": "0/-1", "above_valence_band_eV": null, "below_conduction_band_eV": null}]}, "structure": {"cell": {"a": 12.565, "b": 5.593, "c": 5.586, "beta": 116.28}, "sites": [["Cu", "4c", 0.1324, 0, 0.3984], ["In", "4c", 0.1263, 0.4805, 0.8717], ["Se", "2a", 0, 0.7727, 0], ["S", "2b", 0, 0.2086, 0.5], ["S", "4c", 0.25, 0.7368, 0.7243]], "relaxed_in": "r²SCAN", "starting_structure": "a calculated one from the Open Quantum Materials Database"}, "ground_state": {"method": "r²SCAN", "program": "our DFT code", "energy_above_hull_meV_per_atom": 3, "magnetic_order": "none"}, "notes_on_the_results": {"notes": ["Charges from +1 to −1 were calculated, in a supercell of 48 atoms whose images lie 10.5 Å apart. There, at one mean-value k-point, away from Γ, VASP relaxed seven defect structures with PBEsol, and then, with r²SCAN, the best at each charge that the defect held. A relaxation stops, often at its first step in the second functional, once it is predicted to gain under 4 meV more in the first or 8 meV in the second, and that gain is counted. One that runs out of steps may have up to 50 meV left. The size correction (after Kumagai and Oba) uses a static permittivity of 11.1 to 11.9 by axis, from our DFT code's perturbation theory with r²SCAN. That functional gives this crystal a direct gap of only 0.29 eV, so the permittivity is a rough one, from a coarse k-mesh that avoids the points of high symmetry. Of two sites it is on the one that is lowest at a charge of −1, by 0.04 eV in PBEsol. Its other charges were started only there, and on another site its levels may differ.", "VASP then ran HSE06 on two of the defect's structures and on the perfect cell, with the atoms held. Those are the states that were stable in r²SCAN or might become so, and the hybrid hasn't tested any other charge. The valence-band top is the perfect cell's highest level, moved by r²SCAN's step from its k-point to the true top, and the gap of 1.1 eV is HSE06's by our DFT code.", "A carrier that is widely spread in r²SCAN isn't shown to be localised in the hybrid. In so small a cell its exchange with itself and the size correction then make its level too deep, so that isn't settled. In our tests such acceptors came out 0.15 to 0.35 eV deeper than measured.", "As the Fermi level rises through the gap, the defect's charge goes from 0 to −1. (0/−1) isn't settled, and came out 0.46 eV above the valence-band top and 0.63 eV below the conduction-band bottom. No positive state was found to be stable in the gap.", "Counting from the valence-band top, the study from r²SCAN's energies, in the same gap, has (0/−1) at 0.18 eV.", "At a charge of −1, it has 2 Cu at 1.95 Å and 2 In at 2.11 Å, where S had 2 Cu at 2.30 Å and 2 In at 2.49 Å. At a charge of 0, with one unpaired electron and 64% of the atoms' spin on two Cu and one N, it has 2 Cu at 1.95 Å and 2 In at 2.12 Å, where S had 2 Cu at 2.30 Å and 2 In at 2.49 Å."]}, "run_times": {"this_property": ["Our DFT code, r²SCAN single point (8 atoms, 48 k-points): 8 s on 4 vCPUs (AMD EPYC).", "Our DFT code, HSE06 single point (8 atoms, 100 k-points): 77 s on 16 vCPUs (AMD EPYC).", "Our DFT code, r²SCAN single point with band energies (8 atoms, 135 k-points, bands at 4 k-points): 17 s on 4 vCPUs (AMD EPYC).", "Our DFT code, r²SCAN DFPT permittivity and Born charges with their ground state (8 atoms, 48 k-points): 1.9 min on 16 vCPUs (AMD EPYC).", "Our DFT code, r²SCAN DFPT Γ-point phonons with their ground state (8 atoms, 48 k-points): 12 min on 16 vCPUs (AMD EPYC).", "pydefect, finite-size charge corrections, 7 runs: 1 to 2 s each on 4 vCPUs (AMD EPYC), summing to 13 s.", "Its runs, timed or not, include those on the perfect crystal, and the semilocal search for the defect's structures."]}}